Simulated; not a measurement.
{"formula": "U3MnSb5", "space_group": "P6_3/mcm", "property": "magnetic ground state among collinear orders", "method": {"name": "r²SCAN", "program": "dft", "known_error": "On compounds of Ce, Yb and the actinides in our tests, it told rightly whether a magnet has a net moment or is an antiferromagnet in 29 of 41, and gave moments to 30 of 43 that have no magnetic order. Its competing phases and elements may have used any of our builds. Put on one zero, their energies agreed within 0.13 meV per atom in nine of ten, but about one magnetic run in fifty ended in another state."}, "notes": ["The moments are spins alone, and a site's is that within a sphere whose radius is about 0.4 of its atom's shortest bond.", "A label such as Sb1 counts that element's sites, in the structure's order.", "The values with spin–orbit coupling rest on a further run, with no atom moved and the spins started along c. All the others leave it out. A small change in an actinide's spin doesn't show that the coupling matters little.", "The polarisation is averaged over about 0.1 eV.", "Moments that are too large can reverse the polarisation's sign, as they do in iron.", "A partly filled 5f shell has several states in r²SCAN, and a calculation can end in one that is up to 0.1 eV per atom above the lowest, with another gap and another ranking of the magnetic orders. In our tests, r²SCAN's volumes for metals with moments on uranium ran from 4% too small to 7% too large.", "The moments on uranium are the spins alone, without the orbital moment, which opposes the spin and is usually as large or larger. The real moments on uranium, and their order, may be quite different, and in many such metals they vanish.", "The fillings of the 5f orbitals in these states weren't compared, so some of the difference between them may not be a coupling of the spins.", "In our tests r²SCAN made most magnetic metals' net moments too large, a few by over half. A weak moment can be several times too large, and even a large one may not be real.", "DFT can miss strong correlation in the 5f bands of uranium, so the real states at the Fermi level may be quite different."], "caution": "Some of these results are doubtful; see the notes after them.", "values": {"magnetic_order": "ferromagnetic", "kind_of_order_is_decided_in_this_method": true, "net_moment_μB_per_formula_unit": 12.0, "magnetisation_T": 0.6, "site_moments_μB": {"U": 2.53, "Mn": 4.09, "Sb1": -0.1, "Sb2": -0.11}, "spin_polarisation_at_fermi_level_percent": 62, "with_spin_orbit": {"sizes_of_spin_moments_μB": {"U": 2.36, "Mn": 4.1}, "net_spin_moment_μB_per_formula_unit": 11.54}, "without_it_on_the_same_k_points": {"sizes_of_spin_moments_μB": {"U": 2.52, "Mn": 4.09}, "net_spin_moment_μB_per_formula_unit": 11.97}, "list_of_orders": [{"order": "parallel spins", "energy_meV_per_magnetic_atom": 0}, {"order": "spins opposed in all of the Mn–Mn pairs at 3.07 Å, none of the U–U pairs at 3.75 Å and half of the Mn–U pairs at 3.90 Å", "energy_meV_per_magnetic_atom": 28}, {"order": "spins opposed in half of the Mn–Mn pairs at 3.07 Å, half of the U–U pairs at 3.75 Å and 1/4 of the Mn–U pairs at 3.90 Å", "energy_meV_per_magnetic_atom": 54}, {"order": "Mn opposed to U (spins opposed in none of the Mn–Mn pairs at 3.07 Å, none of the U–U pairs at 3.75 Å and all of the Mn–U pairs at 3.90 Å)", "energy_meV_per_magnetic_atom": 75}]}, "structure": {"cell": {"a": 9.31, "c": 6.16}, "sites": [["U", "6g", 0.3855, 0, 0.25], ["Mn", "2b", 0, 0, 0], ["Sb", "4d", "1/3", "2/3", 0], ["Sb", "6g", 0.7396, 0, 0.25]], "relaxed_in": "r²SCAN", "starting_structure": "a calculated one from the Materials Project"}, "ground_state": {"method": "r²SCAN", "program": "dft", "energy_above_hull_meV_per_atom": 0}, "notes_on_the_results": {"notes": ["By their coarse meshes of k-points, the list's energies can be several meV off.", "This is the lowest state found from nine collinear starts. The list's distances and energies, per U or Mn atom, are from rougher runs with fewer k-points, on the structure relaxed from parallel spins. With the two compared states relaxed and with the full k-points, the best other state lies 28 meV per U or Mn atom higher. The list leaves out further states, from +58 up.", "Spin–orbit coupling takes the ground state's density of states at the Fermi level from 0.53 to 0.64 per eV per atom."]}}